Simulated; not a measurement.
{"formula": "BaLaAuTe2S", "space_group": "Cmcm", "property": "a calculation that gave no result", "of": {"calculation": "band gap's change with temperature"}, "method": {"name": "the non-adiabatic theory of Allen, Heine and Cardona, with r²SCAN's electrons and harmonic phonons from displaced atoms in a supercell", "program": "VASP 6.6.1, and our DFT code for the ground state and the response to a field"}, "notes": ["The remaining notes are on the crystal's structure and ground state.", "Without spin–orbit coupling, a narrow gap in r²SCAN+rVV10 of a compound of Sb, Te, Hg or Tl can be too wide as well as too narrow."], "structure": {"cell": {"a": 4.458, "b": 14.866, "c": 10.985}, "sites": [["Ba", "4c", 0, 0.2761, 0.25], ["La", "4a", 0, 0, 0], ["Au", "4c", 0, 0.5256, 0.25], ["Te", "8f", 0, 0.3507, 0.5624], ["S", "4c", 0, 0.931, 0.25]], "relaxed_in": "r²SCAN+rVV10", "starting_structure": "a calculated one from the Open Quantum Materials Database"}, "ground_state": {"method": "r²SCAN+rVV10", "program": "our DFT code", "energy_above_hull_meV_per_atom": 52, "magnetic_order": "none"}, "notes_on_the_results": {"notes": ["In r²SCAN it has an imaginary phonon, of 3i meV, away from Γ, so there are no harmonic vibrations to average over. So soft a mode depends on the functional and the meshes, and needn't mean that the crystal distorts. That phonon's wave vector is (0, 1, 0), in the reciprocal axes of the cell that is given.", "The vibrations are calculated without rVV10, in the cell that was relaxed with it, so this may come from the calculation and not from the crystal."]}, "run_times": {"this_calculation": ["Our DFT code, r²SCAN single point (12 atoms, 80 k-points): 25 s on 4 vCPUs (Intel Xeon).", "Our DFT code, r²SCAN DFPT permittivity and Born charges with their ground state (12 atoms, 80 k-points, further k-points of its own for the field's response): 66 s on 16 vCPUs (AMD EPYC).", "The learned potential PET-MAD, relaxation, and quasi-harmonic phonons in supercells (12-atom unit cell): 1.8 min on 4 vCPUs (AMD EPYC).", "The learned potential PET-OMat, relaxation, and quasi-harmonic phonons in supercells (12-atom unit cell): 87 s on 4 vCPUs (AMD EPYC)."]}}